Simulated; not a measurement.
{"formula": "ZrRhIrSn", "space_group": "I-4m2", "property": "optical response and colour of a metal", "method": {"name": "r²SCAN", "program": "dft", "known_error": "In our tests on 21 metals, its reflectance near 633 nm missed the measured one by 4 percentage points in the median, but by 19 to 28 in copper, TiN and AuAl₂, and in an earlier test by 38 in VN."}, "notes": ["The spectrum is that of independent particles, without local fields or spin–orbit coupling. The free electrons' damping isn't calculated, but taken as 0.1 eV. The transitions between bands are smeared by 0.1 eV, and their lifetimes, which would smooth peaks and dips, are left out.", "A reflectance is a flat surface's at normal incidence, and the colour is that of its mirror reflection in daylight. They and ε are means over polarisations. The film is free-standing and has that mean ε, and the sunlight is AM1.5G. The sphere is far smaller than the wavelength, and a value for a range is a mean over photon energy.", "The lowest plasmon is taken as the first energy at which ε₁ rises through zero with an ε₂ under 2, or under 5 if that zero is sharp. The strongest peak of energy loss can lie far higher. Over 8 eV ε₁ often grazes zero, so the plasmon can be many eV wide, and another zero could have counted. Its energy hasn't been tested against measurement."], "values": {"unscreened_plasma_energy_of_free_electrons_eV": 2.2, "least_unscreened_plasma_energy_over_polarisations_eV": 1.51, "polarisation_of_plasmon_and_onset": "along c", "lowest_plasmon_eV": 16.4, "interband_onset_eV": null, "reflectance_percent": {"450 nm": 56, "550 nm": 53, "633 nm": 53, "650 nm": 54}, "permittivity_at_633_nm": {"ε1": 12, "ε2": 21}, "interband_ε2": {"0.5 eV": 43, "0.75 eV": 24, "1 eV": 24, "1.25 eV": 27, "1.5 eV": 25, "2 eV": 21, "3 eV": 19, "5 eV": 14}, "colour_CIELAB": {"L*": 78, "a*": 2, "b*": -3, "C*": 4}, "sunlight_absorbed_by_an_opaque_piece_percent": 47, "daylight_through_a_10_nm_film_percent": 19, "width_of_hyperbolic_range_eV": 0.0, "absorption_of_a_small_sphere_in_water_um2_per_um3": {"400 to 700 nm": 9.2, "700 to 1350 nm": 2.9}, "mean_interband_ε2_from_800_to_2500_nm": 27}, "structure": {"cell": {"a": 4.245, "c": 7.557}, "sites": [["Zr", "2a", 0, 0, 0], ["Rh", "2c", 0, 0.5, 0.25], ["Ir", "2d", 0, 0.5, 0.75], ["Sn", "2b", 0, 0, 0.5]], "relaxed_in": "r²SCAN", "starting_structure": "a calculated one from the Alexandria database"}, "ground_state": {"method": "r²SCAN", "program": "dft", "energy_above_hull_meV_per_atom": 36, "magnetic_order": "none"}, "notes_on_the_results": {"notes": ["The free electrons' plasma energy is 2.20 eV (1.5 across c and 3.1 along c). The plasmon is given for light polarised along c, where the crystal conducts best. That polarisation's ε₁ first rises through zero at 0.27 eV, but with an ε₂ of 100 that is too damped to count as a plasmon. The lowest zero that is sharp, or has little loss, is the plasmon at 16.40 eV.", "Up to 8 eV, the mean ε₂ of the transitions between bands has local peaks of 47 at 0.4 eV and 29 at 2.7 eV. For light polarised along c, the ε₂ of the transitions between bands is already over 1 at 0.3 eV, the lowest energy that is looked at, so no onset is given. A clear window, in which it stays under 1 just above the plasmon, is looked for only where the plasmon lies under 5 eV.", "At 633 nm, by axis, ε is 21 + 19i across c and −4.8 + 24i along c. Depending on the polarisation, it reflects 49% across c and 60% along c, a contrast of 11 points.", "The absorption of a small sphere of it in water has no strong, clear peak between 0.5 and 5 eV, but rises to 37 μm² per μm³ by 5 eV. The sphere's plasmon needs ε₁ near −3.5 and a small ε₂.", "From 1.69 eV to 2.44 eV, ε₁ is negative for one polarisation and positive for another, and that is the widest of several such stretches. But to count as hyperbolic it has to be larger in size than ε₂ in both, and no such range is 0.05 eV wide. Within that stretch it comes nearest at 1.88 eV, where ε is 21 + 18i across c and −7.5 + 28i along c."]}, "run_times": {"this_property": ["r²SCAN single point with independent-particle optics (4 atoms, 800 k-points, 400-point k-mesh for the optics, 67 bands, k·p interpolation between the k-points): 44 s on 4 vCPUs (AMD EPYC)."]}}